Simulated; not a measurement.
{"material": "amorphous Si₀.₆Al₀.₄N₁.₂ on Ga₂AsSb", "family": "amorphous insulators on silicon, germanium and other cubic channels", "design": {"channel": "Ga2AsSb", "host": "Si", "guest": "Al", "share": 0.4, "nitrogen": 1}, "what": "one periodic stack of amorphous Si₀.₆Al₀.₄N₁.₂ and Ga₂AsSb(001), with two interfaces", "formula": "Al36Ga48As20N116Sb20Si54", "method": "A stack is periodic, with two abrupt interfaces on Ga₂AsSb(001), and has no native oxide, interlayer, hydrogen or fixed charge. Both of the channel's faces end in Ga. The insulator has just enough extra anions to take the electrons of the faces' cut bonds. The channel is an unstrained, ordered cell of eight atoms, and not a random alloy. The insulator was melted and quenched between the faces by the learned potential PET-MAD, with every mass set to 25 u, under restraints that keep the channel whole, its back bonds free of anions, the anions apart and the film unpolarised. Then r²SCAN relaxed it for up to about eight steps at one k-point, with the channel's inner planes held, and lined up the two sides by the potentials at their atoms. The insulator's edges are medians over 6 cells of the glass alone, which PET-MAD quenched and r²SCAN relaxed. They are from PBE0 with 1/ε∞ of exact exchange, in one snapshot of PET-MAD's zero-point and 300 K vibrations. The channel's edges are HSE06's at r²SCAN's lattice, with the valence edge raised as spin–orbit coupling raises r²SCAN's. The code is our DFT code, but for the channel's lattice and spin–orbit shift and the glass's ε∞, which are VASP's.", "check_against_measurements": {"summary": "This method failed its check, against internal photoemission from one group on 12 channels and photoemission from seven groups on silicon. Between channels, a change in the insulator's conduction edge over the channel's valence edge was 0.68 eV off (root mean square), where 0.5 was allowed and predicting no change gives 0.70. A change of insulator was 0.69 eV off for electrons, against 0.64, and 0.87 for holes, against 0.92. Without silica, both were about twice as far off as predicting no change. Against internal photoemission, the conduction edges of insulators other than silica lay 0.5 eV too low on silicon, on average, and 0.5 eV too high on germanium. Barriers for holes were 0.7 eV too high on average, and Al₂O₃'s and HfO₂'s on silicon 0.9 to 2.3 eV too high. Nine of the alloy channels weren't compared, SiGe among them. The channel's gap, which the barrier for electrons subtracts, is unchecked, as are the density, the permittivity and the bonds.", "properties": {}}, "caveats": ["The potential feels no long-range field, and it sets where the ions near the interface end up, and so the interface's dipole. Melting eight pairs again in r²SCAN moved their mean barriers by up to 0.7 eV, and the standard errors leave that out.", "A stack has a gap if r²SCAN gives it over 0.3 eV at its one k-point. The others are averaged in, and the mean is unsound if they are the majority.", "By our own rule, a cell is partly crystallised if its cations' strongest Bragg peak is over half a perfect crystal's. Glassy ones have 0.15 to 0.4 of it, and some lie between.", "The hybrid's gaps of these glasses can miss those of real films by about 2 eV either way. Silica's is 9.9 eV against a measured 8.9 (Afanas'ev and Stesmans, 2000)."], "this_stack": {"electron_barrier_ev": 2.652, "hole_barrier_ev": 1.269, "r2scan_gap_at_one_k_point_ev": 0.934}, "mean_of_all_stacks": {"electron_barrier_ev": 2.107, "hole_barrier_ev": 1.814, "percent_with_a_gap": 70.0}, "partly_crystallised": false, "strongest_bragg_peak_of_the_cations": 0.198, "mean_atom_of_the_channel_faces": {"bonds_to_insulator_anions": 1.562, "bonds_to_insulator_cations": 0.188, "bonds_along_the_face": 0.0, "share_with_under_four_bonds": 0.438}, "largest_force_left_ev_angstrom": 0.117, "quench_ps": 13.8, "structure_from_learned_potential": {"lattice_angstrom": [[11.814, 0.0, 0.0], [0.0, 11.814, 0.0], [0.0, 0.0, 34.435]], "sites_fractional": [["Ga", 0.9598, 0.9636, 0.4268], ["Ga", 0.2356, 0.2625, 0.4396], ["Ga", 0.9556, 0.4621, 0.4186], ["Ga", 0.2064, 0.8007, 0.4333], ["Ga", 0.4816, 0.9844, 0.4303], ["Ga", 0.7657, 0.2824, 0.4328], ["Ga", 0.4813, 0.4653, 0.4254], ["Ga", 0.72, 0.7846, 0.4354], ["As", 0.1214, 0.3705, 0.3889], ["Sb", 0.3641, 0.1331, 0.3919], ["As", 0.1059, 0.8824, 0.38], ["Sb", 0.3575, 0.6353, 0.3966], ["As", 0.6251, 0.3746, 0.3844], ["Sb", 0.8664, 0.13, 0.3887], ["As", 0.6081, 0.8796, 0.3857], ["Sb", 0.8567, 0.635, 0.3867], ["Ga", 0.007, 0.2437, 0.3441], ["Ga", 0.2394, 0.0039, 0.3434], ["Ga", 0.0014, 0.7408, 0.3419], ["Ga", 0.2412, 0.5047, 0.3462], ["Ga", 0.5069, 0.2463, 0.3442], ["Ga", 0.7384, 0.0034, 0.3439], ["Ga", 0.4962, 0.7388, 0.3453], ["Ga", 0.738, 0.501, 0.3423], ["As", 0.125, 0.125, 0.3002], ["Sb", 0.375, 0.375, 0.3002], ["As", 0.125, 0.625, 0.3002], ["Sb", 0.375, 0.875, 0.3002], ["As", 0.625, 0.125, 0.3002], ["Sb", 0.875, 0.375, 0.3002], ["As", 0.625, 0.625, 0.3002], ["Sb", 0.875, 0.875, 0.3002], ["Ga", 0.0087, 0.0, 0.2573], ["Ga", 0.2413, 0.25, 0.2573], ["Ga", 0.0087, 0.5, 0.2573], ["Ga", 0.2413, 0.75, 0.2573], ["Ga", 0.5087, 0.0, 0.2573], ["Ga", 0.7413, 0.25, 0.2573], ["Ga", 0.5087, 0.5, 0.2573], ["Ga", 0.7413, 0.75, 0.2573], ["As", 0.125, 0.375, 0.2144], ["Sb", 0.375, 0.125, 0.2144], ["As", 0.125, 0.875, 0.2144], ["Sb", 0.375, 0.625, 0.2144], ["As", 0.625, 0.375, 0.2144], ["Sb", 0.875, 0.125, 0.2144], ["As", 0.625, 0.875, 0.2144], ["Sb", 0.875, 0.625, 0.2144], ["Ga", 0.0087, 0.25, 0.1715], ["Ga", 0.2413, 0.0, 0.1715], ["Ga", 0.0087, 0.75, 0.1715], ["Ga", 0.2413, 0.5, 0.1715], ["Ga", 0.5087, 0.25, 0.1715], ["Ga", 0.7413, 0.0, 0.1715], ["Ga", 0.5087, 0.75, 0.1715], ["Ga", 0.7413, 0.5, 0.1715], ["As", 0.125, 0.125, 0.1287], ["Sb", 0.375, 0.375, 0.1287], ["As", 0.125, 0.625, 0.1287], ["Sb", 0.375, 0.875, 0.1287], ["As", 0.625, 0.125, 0.1287], ["Sb", 0.875, 0.375, 0.1287], ["As", 0.625, 0.625, 0.1287], ["Sb", 0.875, 0.875, 0.1287], ["Ga", 0.0034, 0.0094, 0.0857], ["Ga", 0.2431, 0.2441, 0.084], ["Ga", 0.0175, 0.4971, 0.0833], ["Ga", 0.2501, 0.7371, 0.086], ["Ga", 0.522, 0.9898, 0.0897], ["Ga", 0.7469, 0.2445, 0.0839], ["Ga", 0.5026, 0.5064, 0.0874], ["Ga", 0.7566, 0.7415, 0.085], ["As", 0.127, 0.3671, 0.0378], ["Sb", 0.4079, 0.1297, 0.0477], ["As", 0.1305, 0.877, 0.0476], ["Sb", 0.3745, 0.6132, 0.0379], ["As", 0.618, 0.3756, 0.0481], ["Sb", 0.8929, 0.137, 0.0331], ["As", 0.6385, 0.8719, 0.0481], ["Sb", 0.9044, 0.6307, 0.0362], ["Ga", 0.0142, 0.2794, 0.9777], ["Ga", 0.2691, 0.9933, 0.0167], ["Ga", 0.0575, 0.7603, 0.9946], ["Ga", 0.2904, 0.4267, 0.9959], ["Ga", 0.5129, 0.2735, 0.9953], ["Ga", 0.7646, 0.9806, 0.0036], ["Ga", 0.5301, 0.7417, 0.0044], ["Ga", 0.7159, 0.5223, 0.0127], ["Al", 0.2163, 0.7599, 0.6824], ["N", 0.2636, 0.5098, 0.7129], ["N", 0.8163, 0.6319, 0.9229], ["N", 0.3827, 0.1843, 0.9058], ["Si", 0.5511, 0.9746, 0.7057], ["N", 0.3171, 0.8734, 0.9064], ["Si", 0.5757, 0.588, 0.7422], ["Si", 0.8145, 0.4781, 0.4937], ["N", 0.8208, 0.7383, 0.6693], ["N", 0.7043, 0.013, 0.51], ["N", 0.3685, 0.5408, 0.8166], ["Si", 0.0517, 0.3855, 0.6287], ["Si", 0.8952, 0.3596, 0.8023], ["N", 0.636, 0.3133, 0.6637], ["Al", 0.939, 0.7303, 0.4736], ["Si", 0.0128, 0.0218, 0.6337], ["Si", 0.952, 0.8586, 0.7736], ["Si", 0.6975, 0.1677, 0.5163], ["N", 0.1291, 0.2073, 0.8048], ["N", 0.3844, 0.2532, 0.8349], ["N", 0.1665, 0.2537, 0.7198], ["N", 0.3583, 0.2849, 0.9826], ["N", 0.2039, 0.9808, 0.7835], ["N", 0.057, 0.5249, 0.6158], ["N", 0.9438, 0.6349, 0.8516], ["Si", 0.2619, 0.5296, 0.8503], ["N", 0.3361, 0.8043, 0.8081], ["Al", 0.2866, 0.3513, 0.7213], ["N", 0.8826, 0.7957, 0.5253], ["Si", 0.7775, 0.1634, 0.7688], ["N", 0.4197, 0.2919, 0.7032], ["N", 0.452, 0.2325, 0.6078], ["Si", 0.7701, 0.5956, 0.6821], ["Al", 0.853, 0.9384, 0.4978], ["N", 0.0717, 0.7777, 0.7814], ["Si", 0.4122, 0.9008, 0.5756], ["N", 0.8156, 0.8264, 0.7846], ["N", 0.5321, 0.8405, 0.5532], ["N", 0.0735, 0.719, 0.6715], ["Si", 0.5377, 0.1582, 0.9198], ["N", 0.749, 0.3423, 0.8873], ["N", 0.8554, 0.2208, 0.8061], ["Al", 0.0623, 0.1317, 0.9084], ["N", 0.7353, 0.4692, 0.9608], ["N", 0.9453, 0.1765, 0.8819], ["Al", 0.9563, 0.8201, 0.6872], ["N", 0.2744, 0.0046, 0.9614], ["Si", 0.7051, 0.9265, 0.7738], ["Si", 0.9457, 0.4179, 0.714], ["Si", 0.3371, 0.8988, 0.5], ["Al", 0.5576, 0.5513, 0.6304], ["N", 0.609, 0.2355, 0.9532], ["Si", 0.198, 0.6583, 0.5069], ["Si", 0.7617, 0.7076, 0.5163], ["N", 0.4927, 0.8457, 0.9654], ["N", 0.0866, 0.6453, 0.5415], ["N", 0.3072, 0.371, 0.7753], ["N", 0.8589, 0.3982, 0.4543], ["N", 0.9844, 0.3612, 0.7587], ["Al", 0.4376, 0.3897, 0.8059], ["Al", 0.6846, 0.7958, 0.6957], ["N", 0.6559, 0.8372, 0.9014], ["N", 0.4309, 0.0094, 0.7302], ["Si", 0.0096, 0.7675, 0.5533], ["Si", 0.1919, 0.9, 0.9297], ["N", 0.5718, 0.2459, 0.5338], ["Al", 0.3016, 0.2031, 0.6191], ["N", 0.1327, 0.5505, 0.8313], ["N", 0.2317, 0.9057, 0.6939], ["N", 0.0959, 0.8838, 0.5425], ["N", 0.8694, 0.527, 0.7065], ["N", 0.9658, 0.1073, 0.5976], ["N", 0.4317, 0.6236, 0.7441], ["Al", 0.1832, 0.9933, 0.568], ["N", 0.674, 0.4481, 0.5073], ["N", 0.8576, 0.8508, 0.4487], ["N", 0.3268, 0.9633, 0.5453], ["N", 0.9951, 0.9894, 0.8252], ["N", 0.0189, 0.1122, 0.7557], ["Si", 0.7044, 0.3941, 0.6267], ["N", 0.1569, 0.2746, 0.6342], ["Al", 0.3215, 0.7687, 0.8671], ["Si", 0.3724, 0.3183, 0.8814], ["N", 0.7208, 0.0538, 0.7943], ["Al", 0.4193, 0.1401, 0.6972], ["Si", 0.6648, 0.3765, 0.7718], ["N", 0.2442, 0.3859, 0.87], ["Si", 0.439, 0.1351, 0.8562], ["N", 0.8185, 0.21, 0.5397], ["Si", 0.6106, 0.5199, 0.5455], ["Si", 0.5993, 0.9112, 0.5074], ["Si", 0.8897, 0.3066, 0.8862], ["Al", 0.0799, 0.2067, 0.5878], ["Si", 0.3786, 0.5824, 0.6965], ["Si", 0.4006, 0.9339, 0.9409], ["N", 0.9529, 0.3921, 0.8493], ["Al", 0.6088, 0.3339, 0.8661], ["N", 0.0898, 0.9795, 0.9062], ["N", 0.651, 0.6526, 0.9892], ["N", 0.6071, 0.6234, 0.7895], ["N", 0.3739, 0.887, 0.6215], ["N", 0.3233, 0.753, 0.5087], ["N", 0.6586, 0.6526, 0.7094], ["Al", 0.1825, 0.6206, 0.9276], ["N", 0.8025, 0.3173, 0.6046], ["Si", 0.8509, 0.8076, 0.6244], ["Si", 0.4723, 0.8753, 0.8224], ["N", 0.2305, 0.932, 0.4694], ["Si", 0.4926, 0.3113, 0.5701], ["Si", 0.6264, 0.7512, 0.5841], ["N", 0.9958, 0.991, 0.4802], ["Al", 0.6995, 0.7414, 0.8054], ["Si", 0.606, 0.9083, 0.9414], ["N", 0.478, 0.406, 0.8913], ["N", 0.5636, 0.6176, 0.9147], ["Al", 0.1668, 0.3965, 0.9188], ["Al", 0.423, 0.5397, 0.9125], ["N", 0.9986, 0.3476, 0.6745], ["N", 0.3565, 0.7057, 0.6711], ["N", 0.478, 0.5603, 0.5301], ["Si", 0.2718, 0.2469, 0.5315], ["Al", 0.815, 0.1549, 0.5928], ["Si", 0.5971, 0.7196, 0.8811], ["Al", 0.0243, 0.506, 0.5599], ["Al", 0.8746, 0.0992, 0.8413], ["N", 0.4739, 0.5021, 0.6711], ["Al", 0.2876, 0.1797, 0.9511], ["Al", 0.4659, 0.7077, 0.5202], ["N", 0.3652, 0.3529, 0.5448], ["N", 0.7273, 0.8389, 0.6015], ["N", 0.2957, 0.6234, 0.8873], ["N", 0.5148, 0.0203, 0.9299], ["N", 0.141, 0.8142, 0.8513], ["Si", 0.0186, 0.515, 0.8616], ["Si", 0.9486, 0.059, 0.7174], ["N", 0.5289, 0.6973, 0.6151], ["Al", 0.6644, 0.956, 0.6301], ["N", 0.9178, 0.9184, 0.6458], ["N", 0.2553, 0.5311, 0.4977], ["N", 0.6007, 0.862, 0.8011], ["Al", 0.6397, 0.0493, 0.8414], ["Si", 0.0942, 0.2298, 0.678], ["N", 0.8898, 0.4592, 0.5358], ["N", 0.8982, 0.838, 0.8858], ["Al", 0.3096, 0.5246, 0.764], ["Al", 0.4509, 0.6678, 0.8015], ["N", 0.1437, 0.7671, 0.9491], ["Al", 0.2416, 0.2966, 0.8169], ["N", 0.9064, 0.3383, 0.9398], ["Si", 0.1927, 0.8504, 0.8037], ["N", 0.7841, 0.4457, 0.7912], ["Si", 0.4548, 0.7847, 0.6461], ["N", 0.101, 0.7454, 0.4732], ["Si", 0.0914, 0.0676, 0.7952], ["Si", 0.8469, 0.6972, 0.8798], ["N", 0.4734, 0.9351, 0.482], ["N", 0.7125, 0.5305, 0.6418], ["N", 0.5643, 0.8719, 0.6658], ["Al", 0.5756, 0.18, 0.6351], ["N", 0.9545, 0.9152, 0.7284], ["N", 0.4734, 0.0101, 0.8383], ["N", 0.5893, 0.3945, 0.8167], ["N", 0.2157, 0.2347, 0.4891], ["N", 0.7442, 0.9483, 0.9524], ["Si", 0.3763, 0.4675, 0.5101], ["N", 0.5818, 0.4348, 0.588], ["N", 0.6844, 0.0927, 0.6112], ["N", 0.9558, 0.7323, 0.5993], ["N", 0.2202, 0.1626, 0.5681], ["N", 0.6535, 0.782, 0.4904], ["N", 0.3175, 0.102, 0.6587], ["Si", 0.027, 0.9032, 0.8673], ["Si", 0.5864, 0.3333, 0.4929], ["N", 0.672, 0.2488, 0.7522], ["Al", 0.8889, 0.4996, 0.9375], ["N", 0.1494, 0.9772, 0.6199], ["N", 0.6691, 0.9189, 0.7268], ["Si", 0.0766, 0.2441, 0.7588], ["Al", 0.6912, 0.1967, 0.7019], ["Si", 0.781, 0.9194, 0.9009], ["N", 0.8268, 0.6207, 0.4834], ["N", 0.5846, 0.4436, 0.7368], ["N", 0.5744, 0.1784, 0.8709], ["Al", 0.7316, 0.3283, 0.9402], ["N", 0.7647, 0.0257, 0.8706], ["N", 0.7165, 0.6707, 0.8535], ["N", 0.1416, 0.2391, 0.9385], ["Si", 0.8711, 0.3352, 0.5608], ["N", 0.8217, 0.1279, 0.7213], ["Al", 0.2886, 0.9654, 0.7381], ["Si", 0.1028, 0.9057, 0.4931], ["N", 0.2696, 0.4956, 0.9469], ["N", 0.6838, 0.6482, 0.5543], ["Si", 0.2615, 0.9748, 0.6514], ["Si", 0.0346, 0.6541, 0.6314], ["Al", 0.6888, 0.5283, 0.8227], ["Si", 0.6824, 0.5993, 0.9441], ["N", 0.4623, 0.3959, 0.4733], ["N", 0.4812, 0.7539, 0.8532], ["N", 0.5735, 0.103, 0.6828], ["Si", 0.5265, 0.383, 0.6939], ["N", 0.6672, 0.2308, 0.4706], ["N", 0.0549, 0.5141, 0.9124], ["Al", 0.0643, 0.6899, 0.8254], ["N", 0.0262, 0.1002, 0.6766], ["N", 0.0159, 0.3451, 0.5792]]}, "structure_after_r2scan": {"lattice_angstrom": [[11.814, 0.0, 0.0], [0.0, 11.814, 0.0], [0.0, 0.0, 34.435]], "sites_fractional": [["Ga", 0.9602, 0.9639, 0.4257], ["Ga", 0.2329, 0.2674, 0.438], ["Ga", 0.9531, 0.4647, 0.4183], ["Ga", 0.2069, 0.7991, 0.4319], ["Ga", 0.4795, 0.9858, 0.4296], ["Ga", 0.7651, 0.2827, 0.432], ["Ga", 0.4826, 0.4676, 0.4247], ["Ga", 0.7198, 0.7868, 0.4339], ["As", 0.1185, 0.3738, 0.3879], ["Sb", 0.3619, 0.1355, 0.392], ["As", 0.1045, 0.883, 0.3791], ["Sb", 0.3586, 0.6376, 0.3968], ["As", 0.625, 0.3752, 0.3836], ["Sb", 0.8673, 0.1311, 0.3887], ["As", 0.6072, 0.883, 0.3849], ["Sb", 0.8528, 0.6368, 0.3863], ["Ga", 0.007, 0.2436, 0.3437], ["Ga", 0.2396, 0.0042, 0.3435], ["Ga", 0.0006, 0.7406, 0.3417], ["Ga", 0.2414, 0.5059, 0.3461], ["Ga", 0.5063, 0.2458, 0.344], ["Ga", 0.7392, 0.0048, 0.3438], ["Ga", 0.4973, 0.7404, 0.3452], ["Ga", 0.7374, 0.5005, 0.3418], ["As", 0.125, 0.125, 0.3002], ["Sb", 0.375, 0.375, 0.3002], ["As", 0.125, 0.625, 0.3002], ["Sb", 0.375, 0.875, 0.3002], ["As", 0.625, 0.125, 0.3002], ["Sb", 0.875, 0.375, 0.3002], ["As", 0.625, 0.625, 0.3002], ["Sb", 0.875, 0.875, 0.3002], ["Ga", 0.0087, 0.0, 0.2573], ["Ga", 0.2413, 0.25, 0.2573], ["Ga", 0.0087, 0.5, 0.2573], ["Ga", 0.2413, 0.75, 0.2573], ["Ga", 0.5087, 0.0, 0.2573], ["Ga", 0.7413, 0.25, 0.2573], ["Ga", 0.5087, 0.5, 0.2573], ["Ga", 0.7413, 0.75, 0.2573], ["As", 0.125, 0.375, 0.2144], ["Sb", 0.375, 0.125, 0.2144], ["As", 0.125, 0.875, 0.2144], ["Sb", 0.375, 0.625, 0.2144], ["As", 0.625, 0.375, 0.2144], ["Sb", 0.875, 0.125, 0.2144], ["As", 0.625, 0.875, 0.2144], ["Sb", 0.875, 0.625, 0.2144], ["Ga", 0.0087, 0.25, 0.1715], ["Ga", 0.2413, 0.0, 0.1715], ["Ga", 0.0087, 0.75, 0.1715], ["Ga", 0.2413, 0.5, 0.1715], ["Ga", 0.5087, 0.25, 0.1715], ["Ga", 0.7413, 0.0, 0.1715], ["Ga", 0.5087, 0.75, 0.1715], ["Ga", 0.7413, 0.5, 0.1715], ["As", 0.125, 0.125, 0.1287], ["Sb", 0.375, 0.375, 0.1287], ["As", 0.125, 0.625, 0.1287], ["Sb", 0.375, 0.875, 0.1287], ["As", 0.625, 0.125, 0.1287], ["Sb", 0.875, 0.375, 0.1287], ["As", 0.625, 0.625, 0.1287], ["Sb", 0.875, 0.875, 0.1287], ["Ga", 0.0041, 0.0093, 0.0849], ["Ga", 0.2439, 0.243, 0.0833], ["Ga", 0.0191, 0.4959, 0.0827], ["Ga", 0.2506, 0.7353, 0.0855], ["Ga", 0.5224, 0.9892, 0.0898], ["Ga", 0.7466, 0.245, 0.0836], ["Ga", 0.5036, 0.5053, 0.0869], ["Ga", 0.757, 0.7417, 0.0846], ["As", 0.1272, 0.3647, 0.0368], ["Sb", 0.4098, 0.1265, 0.0471], ["As", 0.1318, 0.876, 0.0469], ["Sb", 0.3737, 0.6103, 0.037], ["As", 0.6177, 0.3737, 0.0474], ["Sb", 0.8921, 0.1349, 0.0315], ["As", 0.6351, 0.869, 0.0476], ["Sb", 0.9042, 0.6289, 0.0356], ["Ga", 0.0125, 0.2759, 0.9762], ["Ga", 0.2726, 0.9894, 0.0154], ["Ga", 0.0561, 0.7609, 0.9936], ["Ga", 0.2895, 0.4252, 0.9944], ["Ga", 0.5101, 0.2675, 0.9947], ["Ga", 0.7614, 0.9779, 0.003], ["Ga", 0.5293, 0.7383, 0.0031], ["Ga", 0.7179, 0.5196, 0.0121], ["Al", 0.2126, 0.7573, 0.6812], ["N", 0.2617, 0.5074, 0.7121], ["N", 0.8145, 0.6283, 0.9218], ["N", 0.3817, 0.1807, 0.9045], ["Si", 0.5475, 0.9735, 0.7039], ["N", 0.3162, 0.8701, 0.9052], ["Si", 0.5742, 0.5856, 0.7409], ["Si", 0.8122, 0.4781, 0.4926], ["N", 0.8176, 0.7371, 0.6674], ["N", 0.7024, 0.0115, 0.5085], ["N", 0.3671, 0.5381, 0.8152], ["Si", 0.0499, 0.3839, 0.6271], ["Si", 0.8929, 0.3558, 0.8009], ["N", 0.634, 0.3114, 0.6623], ["Al", 0.9384, 0.7297, 0.4724], ["Si", 0.0091, 0.0216, 0.632], ["Si", 0.9485, 0.85, 0.7705], ["Si", 0.6953, 0.1665, 0.5149], ["N", 0.1284, 0.2037, 0.8031], ["N", 0.3834, 0.2494, 0.8337], ["N", 0.1646, 0.2506, 0.7184], ["N", 0.3564, 0.2844, 0.9806], ["N", 0.2008, 0.9773, 0.7822], ["N", 0.0556, 0.5235, 0.6142], ["N", 0.9423, 0.6316, 0.8507], ["Si", 0.2608, 0.5268, 0.8489], ["N", 0.3333, 0.8011, 0.8077], ["Al", 0.2846, 0.3487, 0.7206], ["N", 0.8816, 0.795, 0.5236], ["Si", 0.7741, 0.1595, 0.7676], ["N", 0.4173, 0.2902, 0.7016], ["N", 0.449, 0.2326, 0.606], ["Si", 0.7681, 0.5947, 0.6805], ["Al", 0.8521, 0.9377, 0.4965], ["N", 0.0696, 0.7736, 0.7801], ["Si", 0.4087, 0.8989, 0.574], ["N", 0.8121, 0.8226, 0.7827], ["N", 0.5292, 0.8381, 0.5511], ["N", 0.0696, 0.7173, 0.6699], ["Si", 0.5363, 0.1554, 0.9187], ["N", 0.7471, 0.3405, 0.8866], ["N", 0.8527, 0.2171, 0.8049], ["Al", 0.0606, 0.1287, 0.907], ["N", 0.7338, 0.466, 0.9601], ["N", 0.9429, 0.1739, 0.8812], ["Al", 0.9533, 0.8192, 0.6847], ["N", 0.2734, 0.0015, 0.9602], ["Si", 0.7008, 0.9231, 0.7719], ["Si", 0.9448, 0.4173, 0.7126], ["Si", 0.3345, 0.8982, 0.4988], ["Al", 0.5552, 0.5498, 0.6291], ["N", 0.6074, 0.2323, 0.9524], ["Si", 0.196, 0.6578, 0.5056], ["Si", 0.7602, 0.7069, 0.5147], ["N", 0.4913, 0.8439, 0.9647], ["N", 0.0844, 0.6436, 0.5399], ["N", 0.3054, 0.3685, 0.7744], ["N", 0.8575, 0.3978, 0.4533], ["N", 0.9817, 0.3581, 0.7572], ["Al", 0.4356, 0.3866, 0.8045], ["Al", 0.6811, 0.7942, 0.694], ["N", 0.6551, 0.8332, 0.9007], ["N", 0.427, 0.0091, 0.7282], ["Si", 0.0074, 0.7658, 0.552], ["Si", 0.1911, 0.8971, 0.9285], ["N", 0.5694, 0.2455, 0.5321], ["Al", 0.299, 0.2016, 0.6174], ["N", 0.1308, 0.5475, 0.8305], ["N", 0.2274, 0.9038, 0.6923], ["N", 0.095, 0.8815, 0.5411], ["N", 0.8691, 0.527, 0.7047], ["N", 0.9622, 0.1064, 0.5957], ["N", 0.4303, 0.621, 0.743], ["Al", 0.1809, 0.9921, 0.5665], ["N", 0.6714, 0.448, 0.5054], ["N", 0.8584, 0.8507, 0.447], ["N", 0.3248, 0.9639, 0.5438], ["N", 0.994, 0.9889, 0.825], ["N", 0.0166, 0.109, 0.7543], ["Si", 0.7026, 0.3927, 0.6254], ["N", 0.1539, 0.2727, 0.6325], ["Al", 0.3205, 0.7656, 0.8656], ["Si", 0.3708, 0.3151, 0.8801], ["N", 0.7167, 0.0498, 0.7929], ["Al", 0.417, 0.139, 0.6951], ["Si", 0.6622, 0.3736, 0.7707], ["N", 0.2428, 0.3823, 0.8685], ["Si", 0.4391, 0.1319, 0.8548], ["N", 0.816, 0.21, 0.5379], ["Si", 0.6082, 0.5191, 0.5438], ["Si", 0.5973, 0.9085, 0.5058], ["Si", 0.8876, 0.3041, 0.8852], ["Al", 0.077, 0.2051, 0.5862], ["Si", 0.3765, 0.5806, 0.6953], ["Si", 0.3995, 0.9312, 0.9396], ["N", 0.9507, 0.3887, 0.8481], ["Al", 0.6068, 0.3331, 0.8654], ["N", 0.0888, 0.9764, 0.905], ["N", 0.6502, 0.649, 0.9888], ["N", 0.6055, 0.6201, 0.7883], ["N", 0.3696, 0.8835, 0.6197], ["N", 0.3196, 0.7526, 0.5079], ["N", 0.6567, 0.6508, 0.7079], ["Al", 0.1805, 0.6182, 0.9261], ["N", 0.8003, 0.3169, 0.603], ["Si", 0.8466, 0.807, 0.6225], ["Si", 0.4716, 0.8715, 0.8215], ["N", 0.2296, 0.9307, 0.4674], ["Si", 0.4896, 0.3111, 0.5683], ["Si", 0.6233, 0.7499, 0.5826], ["N", 0.9956, 0.9887, 0.4792], ["Al", 0.697, 0.738, 0.8039], ["Si", 0.6048, 0.9052, 0.9404], ["N", 0.4758, 0.4031, 0.8902], ["N", 0.5617, 0.6147, 0.9141], ["Al", 0.1654, 0.3937, 0.9177], ["Al", 0.4207, 0.5363, 0.9118], ["N", 0.9976, 0.3476, 0.6731], ["N", 0.3533, 0.7038, 0.6699], ["N", 0.4758, 0.5592, 0.5281], ["Si", 0.268, 0.2474, 0.5298], ["Al", 0.8117, 0.1547, 0.591], ["Si", 0.5962, 0.7158, 0.8802], ["Al", 0.0215, 0.5053, 0.5588], ["Al", 0.8743, 0.0964, 0.8404], ["N", 0.4718, 0.5005, 0.6697], ["Al", 0.2864, 0.1781, 0.9498], ["Al", 0.4617, 0.7063, 0.5192], ["N", 0.3631, 0.3526, 0.5423], ["N", 0.7232, 0.8391, 0.5997], ["N", 0.2944, 0.6204, 0.886], ["N", 0.5139, 0.0176, 0.929], ["N", 0.1383, 0.8114, 0.8499], ["Si", 0.0166, 0.5116, 0.8606], ["Si", 0.9453, 0.0569, 0.716], ["N", 0.5252, 0.6954, 0.6132], ["Al", 0.6591, 0.9565, 0.6285], ["N", 0.9141, 0.9177, 0.6437], ["N", 0.254, 0.5314, 0.4949], ["N", 0.5963, 0.8562, 0.7982], ["Al", 0.6396, 0.0483, 0.8405], ["Si", 0.0915, 0.2284, 0.6767], ["N", 0.8874, 0.4589, 0.5344], ["N", 0.8969, 0.8349, 0.8848], ["Al", 0.3089, 0.5224, 0.7629], ["Al", 0.4505, 0.6647, 0.8003], ["N", 0.143, 0.7649, 0.9483], ["Al", 0.2401, 0.2936, 0.8159], ["N", 0.9044, 0.3354, 0.9386], ["Si", 0.1897, 0.8471, 0.8024], ["N", 0.7822, 0.4425, 0.7901], ["Si", 0.4511, 0.7826, 0.6446], ["N", 0.1004, 0.7447, 0.4716], ["Si", 0.0884, 0.0644, 0.794], ["Si", 0.8451, 0.6939, 0.8788], ["N", 0.4711, 0.9323, 0.4807], ["N", 0.7103, 0.529, 0.6403], ["N", 0.5605, 0.8703, 0.6641], ["Al", 0.5729, 0.1806, 0.6333], ["N", 0.9523, 0.912, 0.7265], ["N", 0.4748, 0.0065, 0.8374], ["N", 0.5869, 0.3917, 0.8157], ["N", 0.2125, 0.2359, 0.4872], ["N", 0.7421, 0.9457, 0.9517], ["Si", 0.3742, 0.4674, 0.5081], ["N", 0.5788, 0.4345, 0.5862], ["N", 0.6804, 0.0927, 0.6089], ["N", 0.9514, 0.7297, 0.5975], ["N", 0.2176, 0.1621, 0.5662], ["N", 0.6541, 0.782, 0.4883], ["N", 0.3158, 0.0998, 0.6566], ["Si", 0.0252, 0.9004, 0.8661], ["Si", 0.5849, 0.3323, 0.4912], ["N", 0.6698, 0.2462, 0.7511], ["Al", 0.8868, 0.4961, 0.936], ["N", 0.1458, 0.9768, 0.6182], ["N", 0.6662, 0.9179, 0.7247], ["Si", 0.0746, 0.241, 0.7574], ["Al", 0.6882, 0.195, 0.7007], ["Si", 0.7796, 0.9165, 0.8999], ["N", 0.8256, 0.6202, 0.4818], ["N", 0.5836, 0.4413, 0.7354], ["N", 0.5738, 0.1759, 0.8698], ["Al", 0.7301, 0.3251, 0.9395], ["N", 0.7634, 0.0227, 0.8694], ["N", 0.715, 0.6668, 0.8522], ["N", 0.1395, 0.2363, 0.9375], ["Si", 0.8692, 0.3347, 0.5591], ["N", 0.8181, 0.1249, 0.7199], ["Al", 0.2839, 0.9667, 0.7361], ["Si", 0.102, 0.9018, 0.4916], ["N", 0.2682, 0.4944, 0.9455], ["N", 0.6811, 0.6476, 0.5525], ["Si", 0.2572, 0.9736, 0.6499], ["Si", 0.0297, 0.6516, 0.6301], ["Al", 0.6871, 0.5251, 0.8212], ["Si", 0.6812, 0.5962, 0.9434], ["N", 0.4605, 0.3954, 0.4715], ["N", 0.4808, 0.75, 0.8519], ["N", 0.5712, 0.1012, 0.6807], ["Si", 0.5242, 0.3814, 0.6926], ["N", 0.6646, 0.2288, 0.469], ["N", 0.053, 0.5104, 0.9114], ["Al", 0.0617, 0.6863, 0.8241], ["N", 0.0227, 0.0991, 0.6752], ["N", 0.0141, 0.3443, 0.5775]]}, "definitions": "The barrier for holes is the channel's valence edge less the insulator's, and that for electrons is the insulator's conduction edge less the channel's. By our own rule, the glass's valence edge passes over one filled level for every 20 anions, which in oxides usually puts it 0.2 to 0.7 eV under the highest, and with nitrogen can put it further. Its conduction edge passes over up to as many empty levels that are spread over fewer than ten atoms.", "run_times": ["r²SCAN and HSE06 on the channel's crystal in our DFT code (8 atoms): 91 s on 16 vCPUs (AMD EPYC).", "melt, quench and vibrations of the glass with PET-MAD, 6 runs (132 atoms): 2,128 to 2,859 s each on 4 vCPUs (AMD EPYC).", "r²SCAN relaxation of the glass in our DFT code, 6 runs (132 atoms): 145 to 733 s each on 16 vCPUs (AMD EPYC, Intel Xeon).", "levels of the glass in our DFT code, once with HSE06 and twice with dielectric-dependent PBE0, 6 runs (132 atoms): 149 to 618 s each on 16 vCPUs (AMD EPYC, Intel Xeon).", "melt and quench of the insulator on the channel with PET-MAD, 10 runs (294 atoms): 868 to 2,334 s each on 16 vCPUs (AMD EPYC, Intel Xeon).", "r²SCAN relaxation of the stack in our DFT code, 10 runs (294 atoms): 242 to 517 s each on 16 vCPUs (Intel Xeon)."]}